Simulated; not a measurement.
{"title": "N₂H₄(g) + Cl* → N₂H₃* + HCl(g), at a surface Ga atom on otherwise H-covered GaN(0001)", "sort": "exchange with a surface group", "process": "epitaxy on GaN from the vapour, or its doping, pretreatment or contamination", "equation": "N₂H₄(g) + Cl* → N₂H₃* + HCl(g)", "surface": "H-covered GaN(0001): the face that ends in Ga. Three top atoms in four bear H, except at the reacting site. The site is two neighbouring top atoms (Ga and Ga), of which the first bears Cl and the second H. The step takes place at the first of those two atoms. In the equation, * marks a group on the surface.", "molecules": ["hydrazine"], "series": [{"series": "exchange with a surface group, as the reaction changes (crystal: GaN; face: (0001); cover of the other sites: H; other atom's group: H; at a surface Ga atom, with one top atom in four uncovered)", "what_changes": "the reaction", "here": "N₂H₄(g) + Cl* → N₂H₃* + HCl(g)"}, {"series": "exchange with a surface group, as the crystal changes (reaction: N₂H₄(g) + Cl* → N₂H₃* + HCl(g); face: (0001); cover of the other sites: H; other atom's group: H)", "what_changes": "the crystal", "here": "GaN, at a surface Ga atom, with one top atom in four uncovered"}], "method": {"slab": "The slab has 8 atomic layers, and was built at the bulk's r²SCAN+rVV10 lattice constants. Its lowest two layers are held, as is the underside's ending of H on three dangling bonds in four and BF₃ on the fourth. The top's reconstruction and cover were chosen, and weren't tested against others. For this record DFT relaxed all but the 45 held atoms of the slab's 126 (Ga₄₈B₃N₄₈H₁₇ClF₉), in a periodic cell of 11.01 by 11.01 Å at 120° (1.05 nm²) that is 27.5 Å high.", "dft": "Plane-wave PAW DFT in our DFT code, with a cutoff of 570 eV (around which the plane waves fade out), a 2×2 mesh of k-points shifted from Γ by 0.5 and 0.5 of a step, Gaussian smearing of 0.02 eV and a dipole correction. Each gas is one molecule in a box, at the same cutoff. Structures were converged on r²SCAN+rVV10's own forces, to 0.03 eV/Å unless a doubt says otherwise, by our optimiser, in which a learned potential only chooses the next point. Each energy is then a single point with a search for lower electronic states, magnetic ones included. The values in HSE06-D3(BJ), rev-vdW-DF2, RPBE and ωB97M-V are such single points on r²SCAN+rVV10's structures, and not those methods' own minima or saddles. RPBE has no dispersion term, so can put a state that dispersion binds, as it does a large adsorbed molecule, far too high.", "search": "Paths were searched with the potential PET-MAD (PET-MAD-S 1.6, learned from r²SCAN without spin), with D3(BJ) added. From 1 choice of reacting atoms it relaxed 107 poses with the bonds half made, tried to climb from 19 of them to saddles, and drove the bonds from 26 other starts, and found 3 paths, repeats included. 3 of the lowest paths were then tried in DFT. The record gives one that runs downhill from the gas if there is one, and otherwise the lowest, preferring those without side reactions. Each saddle has a negative curvature in DFT, and was followed down on both sides. A lower path, or another reaction altogether, may exist. Any barrier between the gas and the path's start wasn't searched for in DFT.", "zero_point_terms": "They are harmonic, from the vibrations of 11 atoms at and around the reacting bonds, with all the others held. Each is for r²SCAN+rVV10's own states, and needn't suit a method whose value is between others.", "warnings": "The optimiser's points go through the program's interface for dynamics, which can warn of a trajectory's energy whenever the search jumps to an unrelated structure. A real change of electronic state at a given structure shows against its single point, and is then listed as a doubt."}, "known_errors": ["This sort of step hasn't been checked against measurements. Where 17 of our saddles' energies from the gas were set against experiments, mostly for small molecules on silicon and metals, r²SCAN+rVV10 was off by 0.38 eV on average (70% of their mean size), and too low in 16. On the same structures the error was 0.30 eV (55%) in rev-vdW-DF2, 0.28 eV (51%) in RPBE.", "In 94 random steps of this kind, a second search with two to four times the tries found a path more than 0.1 eV lower, or one with no barrier, in 6, where barriers averaged 1.0 eV. Six slower ones hadn't ended, and neither search can find a mechanism that wasn't among its routes.", "On our structures, mostly of non-metals, VASP's single points repeated 133 of r²SCAN+rVV10's barriers to 0.008 eV on average (1% of their mean size), and 159 reaction energies to 0.012 eV (1%). A finer k-mesh moved such values by under 0.01 eV on average (under 1%), and by 0.17 eV at most.", "Energies are electronic ones, extrapolated to no smearing, with no zero-point, thermal or entropy terms and no spin–orbit coupling. They hold for this slab and coverage, and the slab's size wasn't varied for this case."], "doubts": ["Some of these results are doubtful; see the notes after them."], "reacting_bonds": {"site_and_mechanism": "the molecule's H atom bonds to the surface group's Cl atom, and the rest of the molecule stays on the surface", "bonds_to_form": ["H129–Cl126"], "bonds_to_break": ["N128–H129"], "pairs_that_the_search_drew_together": ["N128–Ga6"], "bonds_free_to_break_or_stay": ["Ga6–Cl126"]}, "outcome": "One saddle was found on the path. After that the atoms had to be dragged into the product's bonding, and fell out of it when they were let go, so the path's end is no minimum. The path's end lies 0.62 eV above the saddle, so the whole step needs more than its barrier. The path's largest rise is from intermediate 1 to the products apart.", "values": [{"quantity": "barrier, for a part of the step", "definition": "The energy of the saddle less that of the adsorbed complex. The path itself starts 0.09 eV above the latter, and no barrier between those two was calculated.", "eV": {"r²SCAN+rVV10": 0.33, "HSE06-D3(BJ)": 0.33, "rev-vdW-DF2": 0.3, "RPBE": 0.35, "ωB97M-V": 0.3}, "agreement": "The slab's 4 methods with dispersion span 0.03 eV, or 9% of r²SCAN+rVV10's value.", "zero_point_term_to_add_eV": {"r²SCAN+rVV10": -0.01}}, {"quantity": "saddle's energy from the gas, for a part of the step", "definition": "The energy of the saddle less that of the reactants apart. It's negative where the saddle lies below the gas's level.", "eV": {"r²SCAN+rVV10": -1.84, "HSE06-D3(BJ)": -1.82, "rev-vdW-DF2": -1.63, "RPBE": -0.82, "ωB97M-V": -1.85}, "agreement": "The slab's 4 methods with dispersion agree on the sign, and span 0.22 eV, or 12% of r²SCAN+rVV10's value. RPBE, without dispersion, has the same sign as r²SCAN+rVV10.", "zero_point_term_to_add_eV": {"r²SCAN+rVV10": 0.09}}, {"quantity": "largest rise", "definition": "Each method's own largest rise from one state to a later one, between the reactants and the products, among the states that it calculated. In r²SCAN+rVV10 it's from intermediate 1 to the products apart.", "eV": {"r²SCAN+rVV10": 2.34, "HSE06-D3(BJ)": 2.36, "rev-vdW-DF2": 2.12, "RPBE": 1.59, "ωB97M-V": 2.33}, "agreement": "The slab's 4 methods with dispersion span 0.24 eV, or 10% of r²SCAN+rVV10's value.", "zero_point_term_to_add_eV": {"r²SCAN+rVV10": -0.21}}, {"quantity": "adsorption energy", "definition": "The energy of intermediate 1 less that of the reactants apart. It's negative where the gas binds. The value includes a change of the surface's own, in which Ga6–Cl126 parted. Only places near the reacting sites were searched.", "eV": {"r²SCAN+rVV10": -2.54, "HSE06-D3(BJ)": -2.48, "rev-vdW-DF2": -2.24, "RPBE": -1.34, "ωB97M-V": -2.53}, "agreement": "The slab's 4 methods with dispersion agree on the sign, and span 0.30 eV, or 12% of r²SCAN+rVV10's value. RPBE, without dispersion, has the same sign as r²SCAN+rVV10.", "zero_point_term_to_add_eV": {"r²SCAN+rVV10": 0.12}}, {"quantity": "reaction energy", "definition": "The energy of the products apart less that of the reactants apart. It's negative where the step releases energy. The surface after was relaxed from this path's end, and may not be in its lowest form.", "eV": {"r²SCAN+rVV10": -0.2, "HSE06-D3(BJ)": -0.12, "rev-vdW-DF2": -0.12, "RPBE": 0.26, "ωB97M-V": -0.2}, "agreement": "The slab's 4 methods with dispersion agree on the sign, and span 0.08 eV, or 40% of r²SCAN+rVV10's value. RPBE, without dispersion, has the opposite sign to r²SCAN+rVV10.", "zero_point_term_to_add_eV": {"r²SCAN+rVV10": -0.08}}], "notes": ["Where two minima follow each other on the path, the saddle between them wasn't located. They can differ in conformation or in bonding.", "No rate is given, since the barrier or the vibrations that were calculated don't support one."], "states": {"about": "All of these are r²SCAN+rVV10's, unless a key names another method. An atom's number is its place in the cell, and a bonded neighbour is any atom within about 1.3 times the sum of the covalent radii, which at a saddle can be a mere contact. Energies count from the surface before the step, with any arriving gas far away. An imaginary wavenumber is from DFT's curvature along a direction that the optimiser's model gave, so its size is a lower limit. Stiff vibrations are the harmonic ones above 1300 cm⁻¹, of the atoms around the reacting bonds alone. A slab's gap and edges are those of the whole thin slab at its k-points, surface states and underside included, so they aren't the material's own. Those points omit Γ, so they can overstate even the slab's gap, and serve only to compare states. Where a molecule has no bound empty level, its LUMO is a state of its box. The dipole is the whole cell's, and is positive where its positive end is on top.", "in_order": [{"state": "the surface before the step", "is": "a minimum", "lengths_Å": {"Ga6–Cl126": 2.17}, "bonded_neighbours_Å": {"Ga6": "N17 1.94, N20 1.96, N16 1.96, Cl126 2.17", "Cl126": "Ga6 2.17"}, "bader_charges_e": {"Ga6": 1.67, "Cl126": -0.63}, "gap_eV": {"r²SCAN+rVV10": 3.22, "HSE06-D3(BJ)": 4.12}, "band_edges_from_the_vacuum_eV": {"r²SCAN+rVV10": {"highest_filled": -7.43, "lowest_empty": -4.21}, "HSE06-D3(BJ)": {"highest_filled": -7.97, "lowest_empty": -3.85}}, "dipole_e_Å": 0.46}, {"state": "the arriving gas", "is": "a molecule of N₂H₄", "lengths_Å": {"N128–H129": 1.01}, "stiff_vibrations_per_cm": [1305, 1338, 1673, 1688, 3439, 3453, 3548, 3554], "bonded_neighbours_Å": {"N128": "H129 1.01, H130 1.02, N127 1.43", "H129": "N128 1.01"}, "bader_charges_e": {"N128": -0.69, "H129": 0.35}, "homo_lumo_gap_eV": {"r²SCAN+rVV10": 5.76, "HSE06-D3(BJ)": 6.3}}, {"state": "the adsorbed complex", "is": "a minimum off the path, the lowest that was found with the gas whole, which may lie at another site", "energy_eV": -2.18, "lengths_Å": {"N128–H129": 1.02, "N128–Ga10": 2.05, "H130–Ga10": 2.54}, "stiff_vibrations_per_cm": [1328, 1498, 1587, 1666, 3363, 3410, 3423, 3496], "bonded_neighbours_Å": {"Ga10": "N22 1.93, N24 1.93, N20 1.94, N128 2.05", "N128": "H129 1.02, H130 1.02, N127 1.46, Ga10 2.05", "H129": "N128 1.02", "H130": "N128 1.02"}, "bader_charges_e": {"Ga10": 1.66, "N128": -0.84, "H129": 0.42, "H130": 0.44, "sum over the atoms from the gas": 0.13}, "gap_eV": {"r²SCAN+rVV10": 3.2, "HSE06-D3(BJ)": 4.2}, "dipole_e_Å": 0.73, "other_bonds_since_the_reactants": "Ga10–N128 formed"}, {"state": "the path's start", "is": "a minimum", "energy_eV": -2.08, "lengths_Å": {"H129–Cl126": 3.47, "N128–H129": 1.02, "N128–Ga6": 4.46, "Ga6–Cl126": 2.21}, "other_bonds_since_the_reactants": "Ga10–N127 formed"}, {"state": "the saddle", "is": "a saddle", "energy_eV": -1.84, "lengths_Å": {"H129–Cl126": 3.6, "N128–H129": 1.02, "N128–Ga6": 3.32, "Ga6–Cl126": 2.28}, "angles_deg": {"N128–H129–Cl126": 63, "Ga6–Cl126–H129": 87}, "imaginary_wavenumber_per_cm": 39, "stiff_vibrations_per_cm": [1415, 1621, 1675, 3341, 3385, 3411, 3514], "bonded_neighbours_Å": {"Ga6": "N17 1.94, N16 1.94, N20 1.95, Cl126 2.28", "Cl126": "Ga6 2.28", "N128": "H129 1.02, H130 1.02, N127 1.44", "H129": "N128 1.02"}, "bader_charges_e": {"Ga6": 1.66, "Cl126": -0.64, "N128": -0.69, "H129": 0.38}, "gap_eV": {"r²SCAN+rVV10": 3.31, "HSE06-D3(BJ)": 4.21}, "dipole_e_Å": 1.18, "other_bonds_since_the_reactants": "Ga10–N127 formed"}, {"state": "intermediate 1", "is": "a minimum", "energy_eV": -2.54, "lengths_Å": {"H129–Cl126": 3.26, "N128–H129": 1.02, "N128–Ga6": 2.15, "Ga6–Cl126": 3.72}, "stiff_vibrations_per_cm": [1435, 1576, 1594, 3342, 3347, 3469, 3479], "bonded_neighbours_Å": {"Ga6": "N16 1.90, N20 1.91, N17 1.91, N128 2.15", "Cl126": "Ga1 2.21", "N128": "H129 1.02, H130 1.02, N127 1.46, Ga6 2.15", "H129": "N128 1.02"}, "bader_charges_e": {"Ga6": 1.66, "Cl126": -0.67, "N128": -0.79, "H129": 0.44}, "gap_eV": {"r²SCAN+rVV10": 3.36, "HSE06-D3(BJ)": 4.26}, "dipole_e_Å": 1.24, "other_bonds_since_the_reactants": "Ga1–Cl126 and Ga10–N127 formed"}, {"state": "the path's end", "is": "no minimum, but the point to which the atoms were dragged", "energy_eV": -1.22, "lengths_Å": {"H129–Cl126": 1.63, "N128–H129": 1.36, "N128–Ga6": 1.98, "Ga6–Cl126": 3.47}, "other_bonds_since_the_reactants": "Ga1–Cl126 formed"}, {"state": "the surface after the step", "is": "a minimum", "lengths_Å": {"N128–Ga6": 1.92}, "stiff_vibrations_per_cm": [1443, 1600, 3377, 3445, 3526], "bonded_neighbours_Å": {"Ga6": "N128 1.92, N20 1.93, N17 1.95, N16 1.97", "N128": "H130 1.01, N127 1.46, Ga6 1.92"}, "bader_charges_e": {"Ga6": 1.69, "N128": -0.86}, "gap_eV": {"r²SCAN+rVV10": 2.94, "HSE06-D3(BJ)": 3.97}, "band_edges_from_the_vacuum_eV": {"r²SCAN+rVV10": {"highest_filled": -6.07, "lowest_empty": -3.14}, "HSE06-D3(BJ)": {"highest_filled": -6.74, "lowest_empty": -2.77}}, "dipole_e_Å": 1.08, "other_bonds_since_the_reactants": "Ga10–N127 formed"}, {"state": "the leaving gas", "is": "a molecule of HCl", "lengths_Å": {"H129–Cl126": 1.28}, "stiff_vibrations_per_cm": [2973], "bonded_neighbours_Å": {"Cl126": "H129 1.28", "H129": "Cl126 1.28"}, "bader_charges_e": {"Cl126": -0.29, "H129": 0.29}, "homo_lumo_gap_eV": {"r²SCAN+rVV10": 7.77, "HSE06-D3(BJ)": 8.29}}]}, "structures": {"about": "Positions in Å of the reacting groups and the atoms that hold them, with the vacuum along +z. The slab is periodic in its plane, so two bonded atoms may be printed a cell apart. The minima and saddles are r²SCAN+rVV10's.", "the path's start": "Ga6 3.65 3.18 16.39; Ga10 3.66 6.36 16.34; N16 4.61 1.60 15.76; N17 1.82 3.18 15.77; N20 4.59 4.77 15.79; Cl126 3.66 3.10 18.59; N127 3.35 6.30 18.37; N128 4.46 6.48 19.27; H129 4.17 6.14 20.18; H130 5.20 5.86 18.96; H131 2.87 5.41 18.54; H132 2.68 7.04 18.56", "the saddle": "Ga6 3.66 3.10 16.39; Ga10 3.66 6.37 16.30; N16 4.66 1.60 15.68; N17 1.82 3.16 15.78; N20 4.57 4.73 15.83; Cl126 3.52 2.02 18.39; N127 3.76 6.52 18.34; N128 3.49 5.23 18.93; H129 3.71 5.27 19.93; H130 2.49 5.06 18.84; H131 3.19 7.28 18.71; H132 4.74 6.76 18.53", "the surface after the step": "Ga6 3.65 3.29 16.40; Ga10 3.68 6.28 16.30; N16 4.57 1.64 15.83; N17 1.82 3.18 15.74; N20 4.65 4.76 15.66; N127 3.59 5.47 18.22; N128 3.64 4.01 18.18; H130 2.93 3.67 18.83; H131 2.70 5.78 18.63; H132 4.35 5.79 18.82"}, "notes_on_the_results": {"doubts": ["In the adsorbed complex, from which the barrier counts, the gas is bonded to Ga10 and not to the reacting site. By the saddle that hold has given way to Ga10–N127, and the value includes that change."]}, "run_times": ["relaxations with the learned potential PET-MAD and D3(BJ) (126 atoms): 16 s on 8 vCPUs (AMD EPYC).", "search for the step's paths with the learned potential PET-MAD and D3(BJ) (132 atoms): 7,887 s on 16 vCPUs (AMD EPYC).", "r²SCAN+rVV10 relaxation in our DFT code, with the learned potential PET-MAD choosing the steps, 5 runs (126 to 132 atoms): 114 to 377 s each on 16 vCPUs (Intel Xeon).", "r²SCAN+rVV10 single point in our DFT code, with a search for lower electronic states, 9 runs (126 to 132 atoms): 218 to 346 s each on 16 vCPUs (AMD EPYC 9755, Intel Xeon, Intel Xeon 6975P-C, Intel Xeon Platinum 8488C).", "r²SCAN+rVV10 relaxation of a molecule in our DFT code, with the learned potential PET-MAD choosing the steps, 2 runs (2 to 6 atoms): 15 to 17 s each on 8 vCPUs (AMD EPYC, Intel Xeon).", "r²SCAN+rVV10 single point of a molecule in our DFT code, with a search for lower electronic states, 2 runs (2 to 6 atoms): 13 to 22 s each on 8 vCPUs (AMD EPYC, Intel Xeon).", "r²SCAN+rVV10 search for saddles and their ends in our DFT code, with the learned potential PET-MAD choosing the steps (132 atoms): 5,516 s on 16 vCPUs (Intel Xeon).", "rev-vdW-DF2 single point of a molecule in our DFT code, with a search for lower electronic states, 2 runs (2 to 6 atoms): 18 to 37 s each on 8 vCPUs (Intel Xeon).", "RPBE single point of a molecule in our DFT code, with a search for lower electronic states, 2 runs (2 to 6 atoms): 6 to 21 s each on 8 vCPUs (Intel Xeon).", "HSE06-D3(BJ) single point of a molecule in our DFT code, with a search for lower electronic states, 2 runs (2 to 6 atoms): 18 to 41 s each on 8 vCPUs (Intel Xeon).", "ωB97M-V single point of a molecule in our DFT code, with a search for lower electronic states, 2 runs (2 to 6 atoms): 44 to 73 s each on 8 vCPUs (Intel Xeon).", "rev-vdW-DF2 single point in our DFT code, with a search for lower electronic states (126 atoms): 147 s on 16 vCPUs (Intel Xeon).", "RPBE single point in our DFT code, with a search for lower electronic states (126 atoms): 137 s on 16 vCPUs (Intel Xeon).", "HSE06-D3(BJ) single point in our DFT code, with a search for lower electronic states (126 atoms): 29 s on one H100.", "ωB97M-V single point in our DFT code, with a search for lower electronic states (126 atoms): 85 s on one H100.", "rev-vdW-DF2 single points on 4 structures in our DFT code, with a search for lower electronic states (132 atoms): 557 s on 16 vCPUs (Intel Xeon).", "RPBE single points on 4 structures in our DFT code, with a search for lower electronic states (132 atoms): 367 s on 16 vCPUs (AMD EPYC).", "HSE06-D3(BJ) single points on 4 structures in our DFT code, with a search for lower electronic states (132 atoms): 117 s on one H100.", "ωB97M-V single points on 4 structures in our DFT code, with a search for lower electronic states (132 atoms): 264 s on one H100.", "r²SCAN+rVV10 force constants by finite differences in our DFT code, 5 runs (126 to 132 atoms): 565 to 1,651 s each on 16 vCPUs (AMD EPYC, Intel Xeon, Intel Xeon 6975P-C).", "r²SCAN+rVV10 force constants by finite differences in our DFT code, 2 runs (2 to 6 atoms): 33 to 208 s each on 8 vCPUs (AMD EPYC 9755, Intel Xeon)."]}